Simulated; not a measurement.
{"formula": "Sr3YFeO6", "space_group": "R-3c", "property": "Bader charges", "method": {"name": "r²SCAN+U (U = 2.5 eV on Fe), with Bader's analysis of the density", "program": "our DFT code", "known_error": "In our tests on over 100 crystals, our DFT code's and VASP's mean charges of an element differed by 0.01 e in the median, and by about 0.3 e at most, in perchlorates, where our DFT code's match a calculation with all the electrons."}, "notes": ["A Bader charge is not an oxidation state: in a salt it's usually smaller, and in an alloy it also counts how the atoms share the space.", "Our own script averages the atoms' charges, and gives any maximum of the density on a bond between two like atoms of a non-metal or metalloid to those atoms.", "The remaining notes are on the crystal's structure and ground state.", "In our tests on oxides, the gap in r²SCAN with a U missed measured ones by 0.5 eV on average, and was about as often too wide as too narrow.", "r²SCAN+U can choose the wrong magnetic order, or give one to a crystal that really has none."], "structure": {"cell": {"a": 9.804, "c": 11.37}, "sites": [["Sr", "18e", 0.3664, 0, 0.25], ["Fe", "6b", 0, 0, 0], ["Y", "6a", 0, 0, 0.25], ["O", "36f", 0.021, 0.176, 0.3889]], "relaxed_in": "r²SCAN+U (U = 2.5 eV on Fe)", "starting_structure": "a guess, made by putting other elements into a known structure and scaling its cell"}, "values": {"mean_charges_e": {"Sr": 1.58, "Y": 2.11, "Fe": 1.8, "O": -1.44}, "mean_basin_volumes_Å3": {"Sr": 16.4, "Fe": 7.6, "Y": 13.0, "O": 14.6}}, "ground_state": {"method": "r²SCAN+U", "program": "our DFT code", "energy_above_hull_meV_per_atom": 27, "magnetic_order": "antiferromagnetic"}, "run_times": {"this_property": ["Our DFT code, r²SCAN+U single point with Bader charges (44 atoms, 4×4×4 k-mesh, spin-polarised): 2.2 min on 16 vCPUs (Intel Xeon)."]}}